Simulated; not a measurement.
{"formula": "Ac2TeSF2", "space_group": "P-3m1", "property": "refractive index and optical absorption", "method": {"name": "r²SCAN by independent particles, moved to HSE06's gap, without excitons, local fields, phonons or spin–orbit coupling", "program": "dft", "known_error": "In our tests on 54 crystals with direct gaps over 1.2 eV, it missed the refractive index measured below the gap by 3% on average, while Abbe numbers were about a quarter too high, and absorption near the edge was often only half the measured."}, "notes": ["If p, d or f levels of Te form a band edge, spin–orbit coupling mixes them, which can shrink the spread between polarisations.", "The onsets share the error of HSE06's gap. In our tests on 150 semiconductors to which it gave 1 to 4 eV, HSE06 missed the measured gap by 0.3 eV on average, and was up to about 1 eV too narrow in ionic ones.", "The remaining notes are on the crystal's structure and ground state.", "The gap in r²SCAN is typically 20 to 30% too narrow, by our tests.", "With spin–orbit coupling a gap in r²SCAN is usually too narrow, so it needn't be nearer the real one than the gap without."], "caution": "Some of these results are doubtful; see the notes after them.", "values": {"refractive_index_at_long_wavelengths": 2.32, "electronic_permittivity": 5.38, "refractive_index_at_589_nm": 2.46, "refractive_index_at_589_nm_by_polarisation": {"across c": 2.43, "along c": 2.5}, "birefringence_at_long_wavelengths": 0.085, "birefringence_at_589_nm": 0.07, "abbe_number": null, "onset_of_direct_absorption_at_1_per_μm_eV": 2.4, "onset_above_band_gap_eV": 0.07, "onset_of_direct_absorption_at_10_per_μm_eV": 3.65, "direct_absorption_at_589_nm_per_μm": 0, "efficiency_of_an_ideal_solar_cell_0.5_μm_thick_by_direct_absorption_percent": 13.0}, "structure": {"cell": {"a": 4.397, "c": 8.586}, "sites": [["Ac", "2d", "1/3", "2/3", 0.2734], ["Te", "1a", 0, 0, 0], ["S", "1b", 0, 0, 0.5], ["F", "2d", "1/3", "2/3", 0.7225]], "relaxed_in": "r²SCAN", "starting_structure": "a calculated one from the Alexandria database"}, "ground_state": {"method": "r²SCAN", "program": "dft", "energy_above_hull_meV_per_atom": 8, "magnetic_order": "none"}, "notes_on_the_results": {"notes": ["Every transition is moved up by 0.35 eV, which makes the least direct gap 2.33 eV, as in HSE06. That is also its band gap.", "The transition across r²SCAN's least direct gap, at Γ, is allowed: its Kane energy 2|p|²/m is 1.85 eV, as a mean over polarisations (2.8 across c and 0.00 along c). That is summed over the 2 transitions within about 0.03 eV of the lowest.", "Some polarisation reaches 1 per μm at 2.36 eV, and at 3.01 eV all of them do, a spread of 0.65 eV. By axis, it is first reached at 2.36 eV across c and 3.01 eV along c.", "Up to 9 eV, the mean ε₂, smoothed by 0.1 eV, has a peak of 11 at 5.9 eV.", "The mean index rises by 0.1202 from 656 to 486 nm, for an Abbe number of 12.1, which doesn't count, since the crystal absorbs at or near those wavelengths.", "Sunlight (AM1.5G) offers 8.5 mA/cm² above the band gap of 2.33 eV, of which a film 500 nm thick on a mirror, with no reflection at its front, absorbs 7.0. With only the radiative loss of a perfect absorber with that gap, a film's efficiency would be 13.0%.", "Spin–orbit coupling, which is left out, narrows the least direct gap by 0.31 eV, and may move the onsets by as much. The absorption at 589 nm could then be much stronger. A solar cell's efficiency could be far from this one."]}, "run_times": {"this_property": ["HSE06 single point with band energies (6 atoms, 81 k-points, bands at 2 k-points): 20 s on 16 vCPUs (Intel Xeon).", "r²SCAN single point with independent-particle optics, 2 runs (6 atoms, 196 k-points): 7 s (1 k-point for the optics, 35 empty bands) and 3.4 min (52 empty bands, k·p interpolation between the k-points) on 4 vCPUs (AMD EPYC).", "Together these used 19 vCPU-minutes."]}}